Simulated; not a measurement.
{"step": "CH2* → CH* + H*", "face": "hexagonal MoSi₂(10-11)", "about": "Part of a network of reactions for the thermal atomic layer deposition of MoSi2 on itself. The slab was cut from the crystal at rev-vdW-DF2's lattice (a = 4.612, c = 6.600 Å), and is 6.8 Å thick, with its lowest 45% of atoms held and Si outermost. In rev-vdW-DF2 it had the lowest surface energy, by only 0.7%, of 24 endings of 6 low-index faces that aren't polar, each in its smallest cell, at chemical potentials midway between those of the film's equilibria with its two neighbouring solids. In rev-vdW-DF2's tests of this slab with Cl, CO and an adatom, a finer k-mesh than the energies' moved an energy of adsorption by up to 0.02 eV (1.5%), a wider cell (where the site was the same) by 0.02 eV (1.3%), and more held layers by 0.03 eV (2.0%), where the percentages are of those energies' mean size. The solid MoSi2 of a cycle's reactions is the usual form, against which this one's static energy is +0.028 eV an atom in rev-vdW-DF2. The film is taken to be this form of the crystal, though it may grow in another, or be amorphous.", "method": "Plane-wave PAW DFT in our DFT code. rev-vdW-DF2 made the structures and vibrations, from starts that learned potentials proposed, and r²SCAN+rVV10, optB88-vdW and RPBE are single points on those structures. optB88-vdW is close kin to rev-vdW-DF2, so their agreement shows little, and RPBE has no dispersion, so it binds large fragments too weakly. A star marks what is adsorbed. Each fragment is alone in its cell on a clean face, where a film that grows is crowded and rough. Energies are electronic, with no zero-point energy unless they say so. The slab is Mo18Si42, with its lowest 27 atoms held, in a cell of 1.07 nm² by 22.5 Å, with a dipole correction. Its k-mesh is 2×2 shifted for structures and 3×3 for energies, which are extrapolated from a Gaussian smearing of 0.2 eV. Each energy had a search for lower electronic states. rev-vdW-DF2's also tested for a magnet, and the other methods have spin only where it found one. Wavenumbers are with the slab held still, so by the reduced mass the stretch of a bond to one of its atoms is too low, by up to about half where that atom is much the lighter. Reactants and products are each at their lowest found, and apart, from runs that aren't among those timed here. Atoms count as bonded within 1.22 times the sum of their covalent radii plus 0.1 Å, and hollows of different stacking aren't told apart.", "search": "The learned potential PET-MAD began 18 scans and 40 guesses with the bonds half made, and refined the lowest, which it also tried at 24 other places. Another learned potential climbed from 32 copies of the lowest tops. DFT tried 1 of the lowest paths, and a lower one may exist. Moves between sites and conformers are taken to be faster than the step. One calculator jumped between all these structures, which is the likely cause of any warning on its trajectory's energy.", "known_errors": ["Against 15 barriers of small molecules on Ru, Rh, Ir and NiAl, derived from measurements (three are those of functionals that match molecular beams, one of them RPBE), the mean absolute error was 0.41 eV (46% of the mean size) in rev-vdW-DF2, 0.50 (55%) in r²SCAN+rVV10, 0.35 (39%) in optB88-vdW and 0.16 (18%) in RPBE. On average rev-vdW-DF2 put the 7 from the gas 0.56 eV (77%) too low, the 5 splittings on the surface 0.29 eV (31%) too low and the 3 recombinations 0.28 eV (22%) too high. In rev-vdW-DF2, 29 differences between them of over 0.2 eV (0.87 on average) were 58% off, and 86% had the right sign. So rev-vdW-DF2 missed our pass mark (0.2 eV and 25%, with differences under 50% off and 85% right in sign). RPBE met it. Trends between faces are barely tested. No measured case had a halogen, a precursor or a large ligand, or was on Mo or a silicide.", "A random 162 steps were searched again on PET-MAD alone, about three times as hard and from another seed. In rev-vdW-DF2 its top was over 0.1 eV lower (about 14% of a typical barrier) in 24, and that much higher in 11. Only 10 of the lower ones were converged saddles that lead to the products, and those were at most 0.5 eV lower.", "As a test of the program alone, VASP made r²SCAN+rVV10 single points on the same structures for 1099 steps of smaller fragments without spin. Its barriers differed from our DFT code's by a mean 0.004 eV (0.6% of their mean size), and by at most 0.03."], "outcome": "The top is a saddle that was converged on DFT's forces, with a negative curvature along its mode. DFT relaxations from its two sides gave the structures before and after it. Those could stop at 0.05 eV/Å, so either may be a shelf and no true minimum.", "top_above_the_reactants_eV": {"rev-vdW-DF2": 0.81, "r²SCAN+rVV10": 0.92, "optB88-vdW": 0.85, "RPBE": 0.96, "range": "0.15 eV, 17% of their mean size (0.11 eV without RPBE)"}, "reaction_energy_eV": {"rev-vdW-DF2": 0.15, "r²SCAN+rVV10": 0.08, "optB88-vdW": 0.18, "RPBE": 0.36, "range": "0.28 eV, 145% of their mean size (0.10 eV without RPBE)", "signs": "agree"}, "rates": {"about": "By transition-state theory, at kT/h over the highest in free energy of the top and the two sides, with no tunnelling, diffusion or count of equivalent paths. Where two fragments meet, a constant is per site, and is to be multiplied by both coverages. The adsorbate's atoms vibrate harmonically on a rigid slab, with imaginary modes and those under 50 cm⁻¹ raised to that, which understates the entropy of what is loosely bound.", "°C": [200, 300, 400], "forward": {"rev-vdW-DF2_zero_point_change_to_the_top_eV": -0.15, "rev-vdW-DF2_prefactor_over_the_top_at_300_°C_per_s": "7.0e+12", "log10_rate_constant_per_s": {"rev-vdW-DF2": [5.8, 7.1, 8.0], "r²SCAN+rVV10": [4.6, 6.1, 7.1], "optB88-vdW": [5.3, 6.7, 7.6], "RPBE": [4.1, 5.7, 6.8], "range": [1.7, 1.4, 1.2], "range_without_RPBE": [1.2, 1.0, 0.9]}}, "backward": {"rev-vdW-DF2_zero_point_change_to_the_top_eV": -0.04, "rev-vdW-DF2_prefactor_over_the_top_at_300_°C_per_s": "8.9e+12", "log10_rate_constant_per_s": {"rev-vdW-DF2": [6.2, 7.4, 8.3], "r²SCAN+rVV10": [4.3, 5.9, 7.0], "optB88-vdW": [6.1, 7.4, 8.2], "RPBE": [6.8, 7.9, 8.7], "range": [2.5, 2.0, 1.7], "range_without_RPBE": [1.9, 1.5, 1.3]}}}, "in_rev-vdW-DF2": {"apart": {"CH2*": "C to 2 Si", "CH*": "C to 1 Mo and 3 Si", "H*": "H to 1 Mo and 1 Si"}, "along_the_path": {"before": {"eV_against_the_top_on_the_structures_mesh": -0.4, "parting_C1–H2_Å": 1.14, "bonded": "C to 1 Mo and 2 Si"}, "top": {"eV_against_the_top_on_the_structures_mesh": 0.0, "parting_C1–H2_Å": 1.6, "bonded": "C to 1 Mo and 2 Si; H to 1 Mo"}, "after": {"eV_against_the_top_on_the_structures_mesh": -0.6, "parting_C1–H2_Å": 2.52, "bonded": "C to 1 Mo and 2 Si; H to 1 Mo and 1 Si"}}, "at_the_top": {"bonds_to_the_slab_Å": {"C1–Si(s)": [1.92, 1.92], "C1–Mo(s)": [2.26], "H2–Mo(s)": [1.82]}, "own_bonds_Å": {"C1–H3": 1.1}, "bader_charge_e": -1.53, "bader_charges_e": {"C1": -1.51, "H2": -0.1, "H3": 0.08}, "work_function_eV": {"clean": 5.07, "with_it": 4.79}, "d_band_centre_of_the_bonded_atoms_when_clean_eV": -0.1, "largest_move_of_a_slab_atom_Å": 0.23, "wavenumbers_cm-1": "1044i 374 485 568 588 830 920 1625 3028", "structure_Å": "C1 0.00 0.00 0.61; H2 -1.46 -0.66 0.54; H3 -0.09 -0.23 1.68; Mo(s) -1.22 -0.41 -1.24; Si(s) 1.22 -0.97 -0.49; Si(s) 0.05 1.86 0.12"}}, "run_times": ["a search for a fragment's poses with the learned potential PET-MAD (63 atoms): 88 s on 16 vCPUs (Intel Xeon).", "a search for a step's saddles with the learned potential PET-MAD (63 atoms): 558 s on 16 vCPUs (Intel Xeon).", "rev-vdW-DF2 search for a saddle and its ends in our DFT code, with the learned potential PET-MAD choosing the steps (63 atoms): 255 s on 16 vCPUs (AMD EPYC).", "rev-vdW-DF2 relaxation of a slab in our DFT code (60 atoms): 35 s on 16 vCPUs (Intel Xeon).", "rev-vdW-DF2 single point on a slab in our DFT code, with a search for lower electronic states, 3 runs (60 to 63 atoms): 17 to 264 s each on 16 vCPUs (AMD EPYC, Intel Xeon).", "r²SCAN+rVV10 single point on a slab in our DFT code, with a search for lower electronic states, 2 runs (60 to 63 atoms): 61 to 75 s each on 16 vCPUs (AMD EPYC).", "optB88-vdW single point on a slab in our DFT code, with a search for lower electronic states, 2 runs (60 to 63 atoms): 26 to 101 s each on 16 vCPUs (AMD EPYC, Intel Xeon).", "RPBE single point on a slab in our DFT code, with a search for lower electronic states, 2 runs (60 to 63 atoms): 26 to 34 s each on 16 vCPUs (AMD EPYC, Intel Xeon).", "searches for saddles and their ends with a learned potential, and not DFT (63 atoms): 17 s on one shared H100.", "rev-vdW-DF2 force constants of an adsorbate by finite differences in our DFT code (63 atoms): 143 s on 16 vCPUs (AMD EPYC)."]}